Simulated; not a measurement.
{"formula": "GeTe", "space_group": "R3m", "property": "a dopant's or impurity's charge states, levels and formation energy", "of": {"defect": "Co on Ge's site"}, "series": ["Guests on Ge's site in GeTe (R3m)", "Co on Ge's site in different crystals"], "results": {"r²SCAN+rVV10": {"method": {"name": "r²SCAN+rVV10 supercell at one k-point, searched from several starting structures in PBEsol, corrected for its size, and set against HSE06's band edges, with the energies of the states that are stable or nearly so from a larger supercell of 100 atoms at four k-points", "program": "VASP 6.6.1 for the supercells and the alignment of the band edges, and our DFT code for the host's permittivities, gap in HSE06 and competing phases, with our own scripts for the search, the relaxations and the size correction", "known_error": "As it's run here, against 45 measured levels of 3d metals on a site (19 in Si or Ge), this method was 0.21 eV off on average, or 17% of the gap (101% at worst), and mostly too high, where guessing mid-gap is 24% off. Any that it didn't find in the gap (8) count as at its edge. That missed our pass mark, since it often mistook the change from one guest to another. As it's run here, 30 levels of 3d metals were 0.19 eV from measured ones on average, or 22% of their mean depth, and mostly too high. Any that it didn't find in the gap (1) count as at its edge. For impurities of all sorts it missed our pass mark in Ge, since it lacked over a fifth of the levels and it often mistook the change from one guest to another: 29 levels were 24% of the gap off on average, and mostly too high. The tests of the method as it's run here weren't blind: the calculation, and our rules for which values count, were refined after results on those cases had been seen, though nothing was fitted to them. With earlier builds and no larger supercell, a blind test passed our mark on 28 levels of Ti to Cu, nearly all in tetrahedral semiconductors, whose depths were 0.18 eV from measured ones on average (21% of the mean depth), though both in gaps of over 3.5 eV were 0.8 eV too high. Formation energies were checked only for 8 interstitial 3d metals in Si, and were 0.43 eV (16%) from measured ones on average, and mostly too low.", "formation_energies": "They are VASP's, all lowered by 0.03 eV, which is our DFT code's difference from it on single points at a charge of −1, each with its own elements. That is because VASP's PAW files here are lighter. At a charge of −3 the shifted energy still lies about 0.10 eV below our DFT code's."}, "values": {"host_band_gap_in_HSE06_eV": 0.72, "stable_charges": [0, -1, -3], "transition_levels": [{"charges": "0/-1", "above_valence_band_eV": 0.08, "below_conduction_band_eV": 0.64}, {"charges": "-1/-3", "above_valence_band_eV": 0.63, "below_conduction_band_eV": 0.09}], "formation_energy_with_fermi_level_at_valence_band_top_eV": {"+1": 1.92, "0": 1.21, "-1": 1.28, "-2": 2.13, "-3": 2.55}, "formation_energy_with_fermi_level_in_mid_gap_eV": 0.92, "growth_for_these_energies": {"favours_the_defect": "most", "chemical_potentials_from_elements_at_0_K_eV": {"Co": -0.57, "Ge": -0.06}, "in_equilibrium_with": ["solid Co₂Ge₃Te₃ from the Materials Project", "solid CoTe₂ from the Materials Project"]}, "unpaired_electrons": {"0": 3, "-1": 2, "-3": 0}, "capture_of_a_carrier": {"check_of_the_relaxation_energy": {"method": "r²SCAN+rVV10 in VASP, on its own structures, corrected for each cell's size", "in_the_first_supercell_at_one_k_point_eV": 0.16, "in_100_atoms_with_four_k_points_eV": 0.1, "note": "If the defect's level is nearly degenerate, those four can hide a real Jahn–Teller distortion, and that cell's value may itself be too low."}, "doubt": "In r²SCAN+rVV10 a larger supercell with four k-points makes the relaxation energy 38% lower. If the defect's level is nearly degenerate, those four can hide a real Jahn–Teller distortion, and that cell's value may itself be too low. Neither cell's value is known to be right. This capture's own is the first cell's, so it and the distance, Huang–Rhys factor, barrier and emission that go with it can't be trusted. The zero-phonon line doesn't depend on it.", "charge_before": -3, "captures": "hole", "zero_phonon_line_eV": 0.42, "relaxation_energy_eV": 0.16, "mean_phonon_energy_meV": null, "huang_rhys_factor": null, "classical_barrier_to_nonradiative_capture_eV": null, "emission_peak_if_radiative_eV": null, "emission_width_at_300_K_eV": null}}, "bader_charges": {"method": "Bader's partition of r²SCAN+rVV10's density in our DFT code, on VASP's structures and spins, in units of e. They are usually much smaller than formal charges.", "by_the_cell's_charge": {"0": {"guest": 0.61, "atom_that_it_replaces": 0.39, "nearest_neighbours": [{"element": "Te", "count": 5, "mean_charge": -0.44, "in_the_perfect_crystal": -0.39}]}, "−1": {"guest": 0.39, "atom_that_it_replaces": 0.39, "nearest_neighbours": [{"element": "Te", "count": 6, "mean_charge": -0.44, "in_the_perfect_crystal": -0.39}]}, "−3": {"guest": -0.18, "atom_that_it_replaces": 0.39, "nearest_neighbours": [{"element": "Ge", "count": 3, "mean_charge": 0.28, "in_the_perfect_crystal": 0.39}, {"element": "Te", "count": 3, "mean_charge": -0.38, "in_the_perfect_crystal": -0.39}]}}}, "second_code": {"method": "Our DFT code repeated the stable states in r²SCAN+rVV10 as single points on VASP's structures and spins, with its own PAW files and its own energies of the elements. It then searched each for a lower electronic state, with the spin free and the atoms held. The structures, the band edges, any change in a larger supercell and any hydrogen-like estimate are taken from the first calculation, so those aren't checked.", "levels_above_valence_band": {"(0/−1)": {"VASP_eV": 0.08, "dft_eV": 0.07, "difference_as_percent_of_the_gap": -0.1}, "(−1/−3)": {"VASP_eV": 0.63, "dft_eV": 0.68, "difference_as_percent_of_the_gap": 7.1}}, "formation_energy_from_the_elements_in_mid_gap": {"VASP_eV": 0.44, "dft_eV": 0.41, "difference_as_percent": -6.8}, "search_by_charge": {"0": "It found no state more than 0.05 eV lower.", "−1": "It found no state more than 0.05 eV lower.", "−3": "It found no state more than 0.05 eV lower."}}}, "HSE06": {"method": {"name": "HSE06 supercell at one k-point, with the atoms relaxed from where r²SCAN+rVV10 left them after a search in PBEsol, and corrected for its size, with r²SCAN+rVV10's changes of energy in a larger supercell of 100 atoms at four k-points", "program": "Our DFT code, after the semilocal runs in VASP 6.6.1, with our own scripts for the search, the relaxations and the size correction", "known_error": "As it's run here, against 45 measured levels of 3d metals on a site (19 in Si or Ge), this method was 0.18 eV off on average, or 16% of the gap (101% at worst), where guessing mid-gap is 24% off. Any that it didn't find in the gap (7) count as at its edge. That missed our pass mark, since it often mistook the change from one guest to another. As it's run here, 30 levels of 3d metals were 0.18 eV from measured ones on average, or 21% of their mean depth. Any that it didn't find in the gap (5) count as at its edge. For impurities of all sorts it missed our pass mark in Ge, since it lacked over a fifth of the levels and it often mistook the change from one guest to another: 30 levels were 24% of the gap off on average, and mostly too high. The tests of the method as it's run here weren't blind: the calculation, and our rules for which values count, were refined after results on those cases had been seen, though nothing was fitted to them."}, "values": {"host_band_gap_eV": 0.72, "stable_charges": [0, -1], "transition_levels": [{"charges": "0/-1", "above_valence_band_eV": 0.21, "below_conduction_band_eV": 0.51}], "capture_of_a_carrier": {"check_of_the_relaxation_energy": {"method": "r²SCAN+rVV10 in VASP, on its own structures, corrected for each cell's size", "in_the_first_supercell_at_one_k_point_eV": 0.11, "in_100_atoms_with_four_k_points_eV": 0.06}, "charge_before": 0, "captures": "electron", "zero_phonon_line_eV": 0.51, "relaxation_energy_eV": 0.1, "mean_phonon_energy_meV": null, "huang_rhys_factor": null, "classical_barrier_to_nonradiative_capture_eV": null, "emission_peak_if_radiative_eV": 0.4, "emission_width_at_300_K_eV": 0.17}}}, "DD-RSH-CAM": {"method": {"name": "DD-RSH-CAM supercell at one k-point, with the atoms relaxed from where r²SCAN+rVV10 left them after a search in PBEsol, and also from where the other hybrid did, and corrected for its size, with r²SCAN+rVV10's changes of energy in a larger supercell of 100 atoms at four k-points", "program": "Our DFT code, after the semilocal runs in VASP 6.6.1, with our own scripts for the search, the relaxations and the size correction", "known_error": "As it's run here, against 42 measured levels of 3d metals on a site (19 in Si or Ge), this method was 0.23 eV off on average, or 19% of the gap (89% at worst), where guessing mid-gap is 24% off. Any that it didn't find in the gap (7) count as at its edge. That missed our pass mark, since it often mistook the change from one guest to another. It gave no value for 3 more. As it's run here, 27 levels of 3d metals were 0.44 eV from measured ones on average, or 51% of their mean depth. We count that as a miss. Any that it didn't find in the gap (7) count as at its edge. It gave no value for 3 more, which may be the harder ones. For impurities of all sorts it missed our pass mark in Ge, since it lacked over a fifth of the levels and it often mistook the change from one guest to another: 30 levels were 23% of the gap off on average, and mostly too high. The tests of the method as it's run here weren't blind: the calculation, and our rules for which values count, were refined after results on those cases had been seen, though nothing was fitted to them."}, "values": {"host_band_gap_eV": 0.54, "stable_charges": [0], "transition_levels": []}}}, "agreement": "The functionals r²SCAN+rVV10, HSE06 and DD-RSH-CAM disagree on whether this defect can turn negative (an acceptor level): in r²SCAN+rVV10 it is stable at a charge of 0, −1 and −3; in HSE06 at 0 and −1; in DD-RSH-CAM at 0. A level counts here however deep it is, and needn't dope the crystal. The one level that can be compared is (0/−1): r²SCAN+rVV10 and HSE06 put it 11% and 29% of the way up their gaps, and differ by 18% of the gap. These results aren't independent: the hybrids start from r²SCAN+rVV10's structures and spins, or from each other's, and try no other charge, and r²SCAN+rVV10 takes HSE06's band edges. At a charge of −1 their spins differ, with a net moment of 2 μB in r²SCAN+rVV10, 2 μB in HSE06 and 4 μB in DD-RSH-CAM. At a charge of −3 their spins differ, with a net moment of 0 μB in r²SCAN+rVV10, 2 μB in HSE06 and 2 μB in DD-RSH-CAM.", "formation_energy_from_the_elements_in_mid_gap": {"about": "The guest comes from its element at 0 K, and any atom that it replaces returns to its own, so no compound limits their chemical potentials. The Fermi level is in the middle of HSE06's gap, and each method has its own lowest charge there. The elements have r²SCAN's structures and magnetic orders in each method, but for weak moments and moves worth under 0.05 eV, and any change that r²SCAN found in a larger supercell is added in each. Unless it's noted otherwise, the r²SCAN and rev-vdW-DF2 values are VASP's, shifted by our DFT code's difference from it on single points in r²SCAN. The HSE06 value comes from the same code and supercells as its levels, with no dispersion forces. The rev-vdW-DF2 value comes from single points in VASP on r²SCAN's structures and spins, at each charge within 0.5 eV of the lowest in r²SCAN. HSE06's and rev-vdW-DF2's formation energies haven't been checked against measurements. The charge in mid-gap is −1 in r²SCAN+rVV10, −1 in HSE06, −2 in rev-vdW-DF2. HSE06's value rests on elemental Co, and a hybrid is poorly suited to a magnetic metal.", "r²SCAN+rVV10": {"program": "VASP, shifted towards our DFT code", "charge": -1, "energy_eV": 0.41}, "HSE06": {"program": "our DFT code", "charge": -1, "energy_eV": -0.43, "by_charge_with_fermi_level_at_valence_band_top_eV": {"0": -0.28, "−1": -0.07}}, "rev-vdW-DF2": {"program": "VASP, shifted towards our DFT code", "charge": -2, "energy_eV": 1.02}, "agreement": {"on_the_sign": "they disagree", "spread_eV": 1.45, "spread_as_percent_of_the_mean_size": 234}}, "explaining_quantities": {"about": "These are for the first supercell, and the charges that came out stable, except those whose energy is only an estimate. Each functional relaxes from the last one's structure, and stops once it's predicted to gain under 8 meV more (16 in r²SCAN, after its first step), so distances may be a few hundredths of an Å off its own minimum, or still the last one's. One k-point can split bonds that should be equal, by as much as 6% for a soft centre in a narrow gap, and so a splitting of that size doesn't show a real distortion. A guest's move off its site may be false too. Orbitals are Kohn–Sham ones at the supercell's one k-point, which misses the band edges, and count from that functional's own valence-band top with no correction for the cell's charge, so they aren't transition levels. The nearest atoms needn't all be bonded.", "host_band_edges_on_r²SCAN+rVV10's_structure_with_the_mean_potentials_aligned": {"r²SCAN+rVV10": {"valence_band_top_eV": 0.0, "conduction_band_bottom_eV": 0.52}, "HSE06": {"valence_band_top_eV": -0.11, "conduction_band_bottom_eV": 0.61}}, "host_static_permittivity_in_r²SCAN_principal_values": [39.2, 105.8, 105.8], "r²SCAN+rVV10": {"moments_and_shares": "within VASP's atomic spheres", "nearest_atoms_of_the_replaced_atom_Å": {"Te": [2.8, 2.86, 2.86, 3.17, 3.18, 3.23]}, "by_charge": {"0": {"nearest_atoms_Å": {"Te": [2.67, 2.7, 2.72, 2.98, 3.16, 3.27]}, "guest_off_its_site_Å": 0.08, "largest_move_of_a_host_atom_Å": 0.22, "the_cell's_moment_μB": 3, "moment_on_the_guest_μB": 2.35, "highest_filled_orbital": {"eV": -0.41, "percent_on_the_guest": 2}, "lowest_empty_orbital": {"eV": 0.21, "percent_on_the_guest": 87}}, "-1": {"nearest_atoms_Å": {"Te": [2.64, 2.69, 2.7, 3.11, 3.12, 3.15]}, "guest_off_its_site_Å": 0.04, "largest_move_of_a_host_atom_Å": 0.16, "the_cell's_moment_μB": 2, "moment_on_the_guest_μB": 1.82, "highest_filled_orbital": {"eV": -0.12, "percent_on_the_guest": 79}, "lowest_empty_orbital": {"eV": 0.82, "percent_on_the_guest": 7}}, "-3": {"nearest_atoms_Å": {"Ge": [2.25, 2.38, 2.44], "Te": [2.45, 2.56, 2.6]}, "guest_off_its_site_Å": 3.09, "largest_move_of_a_host_atom_Å": 0.49, "the_cell's_moment_μB": 0, "highest_filled_orbital": {"eV": -0.05, "percent_on_the_guest": 40}, "lowest_empty_orbital": {"eV": 0.56, "percent_on_the_guest": 13}}}}, "HSE06": {"moments_and_shares": "Hirshfeld's and Voronoi's, in our DFT code", "nearest_atoms_of_the_replaced_atom_Å": {"Te": [2.8, 2.86, 2.86, 3.18, 3.18, 3.23]}, "by_charge": {"0": {"nearest_atoms_Å": {"Te": [2.69, 2.72, 2.75, 3.05, 3.19, 3.25]}, "guest_off_its_site_Å": 0.07, "largest_move_of_a_host_atom_Å": 0.17, "the_cell's_moment_μB": 3, "moment_on_the_guest_μB": 2.58, "highest_filled_orbital": {"eV": -0.49, "percent_on_the_guest": 1}, "lowest_empty_orbital": {"eV": 0.96, "percent_on_the_guest": 10}}, "-1": {"nearest_atoms_Å": {"Te": [2.67, 2.72, 2.72, 3.18, 3.18, 3.2]}, "guest_off_its_site_Å": 0.08, "largest_move_of_a_host_atom_Å": 0.11, "the_cell's_moment_μB": 2, "moment_on_the_guest_μB": 1.89, "highest_filled_orbital": {"eV": -0.42, "percent_on_the_guest": 4}, "lowest_empty_orbital": {"eV": 1.1, "percent_on_the_guest": 6}}}}, "DD-RSH-CAM": {"moments_and_shares": "Hirshfeld's and Voronoi's, in our DFT code", "nearest_atoms_of_the_replaced_atom_Å": {"Te": [2.81, 2.87, 2.87, 3.17, 3.17, 3.22]}, "by_charge": {"0": {"nearest_atoms_Å": {"Te": [2.77, 2.8, 2.82, 3.08, 3.17, 3.18]}, "guest_off_its_site_Å": 0.04, "largest_move_of_a_host_atom_Å": 0.09, "the_cell's_moment_μB": 3, "moment_on_the_guest_μB": 2.82, "highest_filled_orbital": {"eV": -0.47, "percent_on_the_guest": 1}, "lowest_empty_orbital": {"eV": 0.7, "percent_on_the_guest": 12}}}}}, "structure": {"host": {"relaxed_in": "r²SCAN+rVV10", "relaxed_by": "our DFT code", "cell": {"a": 4.171, "c": 10.808}, "sites": [["Ge", "3a", 0, 0, 0], ["Te", "3a", 0, 0, 0.4678]], "starting_structure": "a calculated one from the Materials Project"}, "defect_in_r²SCAN+rVV10": {"supercell_vectors_Å": [[0.0, 0.0, -10.808], [10.428, 6.021, -3.603], [0.0, -12.042, -3.603]], "the_16_nearest_atoms_from_the_guest_by_charge_Å": {"0": [["Te", -1.94, -1.2, 1.39], ["Te", 0.11, 2.34, 1.35], ["Te", 2.1, -1.15, 1.3], ["Te", -1.88, 1.14, -2.02], ["Te", 0.11, -2.38, -2.08], ["Te", 2.18, 1.18, -2.13], ["Ge", -2.03, 3.58, -0.03], ["Ge", -4.13, -0.05, -0.03], ["Ge", 2.15, 3.59, -0.06], ["Ge", -2.04, -3.67, -0.03], ["Ge", 2.14, -3.65, -0.04], ["Ge", 4.24, -0.03, -0.06], ["Ge", -2.02, 1.13, 3.57], ["Ge", 0.04, -2.43, 3.56], ["Ge", 2.14, 1.16, 3.56], ["Ge", 0.07, 2.38, -3.61]], "-1": [["Te", -1.97, -1.14, 1.34], ["Te", 0.05, 2.33, 1.34], ["Te", 2.05, -1.14, 1.34], ["Te", -2.0, 1.19, -2.07], ["Te", 0.03, -2.33, -2.07], ["Te", 2.04, 1.18, -2.1], ["Ge", -2.06, 3.61, -0.02], ["Ge", 2.1, -3.6, -0.02], ["Ge", 2.06, 3.62, -0.05], ["Ge", 4.17, -0.04, -0.05], ["Ge", -4.18, -0.04, -0.02], ["Ge", -2.12, -3.61, -0.02], ["Ge", -0.04, -2.4, 3.52], ["Ge", -2.1, 1.16, 3.52], ["Ge", 2.06, 1.19, 3.54], ["Ge", -2.08, -1.2, -3.63]], "-3": [["Ge", 0.25, -0.05, 2.24], ["Ge", -1.41, -1.05, -1.59], ["Ge", 0.31, 1.89, -1.5], ["Te", -2.09, 1.25, 0.2], ["Te", 0.34, -2.54, 0.08], ["Te", 2.39, 1.02, -0.01], ["Te", 0.28, -0.07, -3.75], ["Te", -1.88, -1.29, 3.6], ["Ge", -3.88, -0.05, 1.93], ["Te", 0.23, 2.38, 3.63], ["Ge", -1.63, -3.62, 1.79], ["Ge", -1.7, 3.58, 1.89], ["Ge", 2.38, 3.39, 1.7], ["Te", 2.32, -1.31, 3.63], ["Te", -3.92, -2.47, 0.06], ["Te", 0.18, 4.66, 0.08]]}}}, "notes": {"on all the methods": ["Charges from +3 to −3 were calculated, in a supercell of 50 atoms whose images lie 10.8 Å apart. There, at one mean-value k-point, away from Γ, VASP relaxed 98 defect structures with PBEsol, and then, with r²SCAN+rVV10, the best at each charge that the defect held. A relaxation stops, often at its first step in the second functional, once it is predicted to gain under 4 meV more in the first or 8 meV in the second (16 after its first step), and that gain is counted. One that runs out of steps may have up to 50 meV left. The size correction (after Kumagai and Oba) uses a static permittivity of 39 to 106 by axis. Of the structures in PBEsol, 32 began from random distortions, at charges of 0, −1, −2 and −3. Where PBEsol left other forms near the best there, the lowest few were relaxed in r²SCAN+rVV10 too. Last, six in PBEsol began from the best structure of a nearby charge. That stage, with its finds carried to nearby charges, lowered the first supercell's own state by 0.08 eV at 0 and 0.14 eV at −3. Since the first supercell's size can decide between close structures, one more of them, at a charge of −3, was relaxed in r²SCAN+rVV10 in a larger one too. No clearly lower state came of that.", "Only the nearest neighbours are listed, so longer bonds may be left out.", "Every value leaves out spin–orbit coupling, which in r²SCAN+rVV10 narrows the host's gap by 0.10 eV (20%).", "The host was relaxed with its symmetry kept. On a coarser k-mesh that both codes took, VASP's gap with the supercell's PAW files differs from our DFT code's in HSE06 by −0.020 eV (−2.7%), and in DD-RSH-CAM by +0.030 eV (+5.5%).", "DD-RSH-CAM's share of exact exchange comes from the electronic permittivity in r²SCAN, and wasn't made self-consistent. Fitted to the screening in the random-phase approximation on r²SCAN's bands, its inverse range is 1.21 Å⁻¹.", "The search can still miss a lower structure. In 91 settled defects of a random sample, twelve further random starting structures at each charge that they held lowered the least energy at some Fermi level by over 0.1 eV in 11, in r²SCAN's first supercell. The median of those falls was 0.4 eV (17% of the gap), and the largest 1.9 eV. Counting unstable charges too, 27 of 424 states fell by over 0.1 eV. This record's values include no such further random structures.", "At a charge of 0 and −3, the stage with random starts replaced the search's earlier state, for a gain of under 0.5 eV. That earlier state may not have gone on to any larger supercell or hybrid, where it could be the lower. ", "To scale any error here, 0.1 eV is 14% of this crystal's gap in HSE06. The tests and other runs of ours that the methods' notes cite mostly used earlier builds of the programs."], "on r²SCAN+rVV10": ["Aligned by the mean electrostatic potential, HSE06's valence-band top lies 0.11 eV below r²SCAN+rVV10's, and its conduction-band bottom 0.09 eV above r²SCAN+rVV10's, whose gap is 0.52 eV with the supercell's settings. Unless it is said below, a deep level stays put while those edges move, so its depth changes by that edge's shift.", "With r²SCAN+rVV10, VASP also relaxed the states that are stable or nearly so in a larger supercell, of 100 atoms whose images lie 14.0 Å apart, and corrected them likewise. That changed their energies by −0.14 eV at 0, −0.11 eV at −1, −0.03 eV at −2 and −0.01 eV at −3. In that cell they and the perfect crystal were last relaxed with four k-points in place of one, which by itself changed their energies by up to 0.15 eV. One k-point had distorted the perfect crystal there, by 0.06 Å (root mean square), which the four undid. The first supercell keeps such a distortion, of 0.04 Å in r²SCAN+rVV10, so its structures are less sure. The results include those changes, while the structures and the relaxation that follows a capture are the first cell's. Any other charge takes the change of the nearest one that was repeated. Counting from the valence-band top, the first cell alone gave (0/−1) at 0.05 eV; (−1/−3) at 0.58 eV. A still larger cell might move the formation energy by up to as much again, either way.", "The level (−1/−3) takes more than one electron at once (negative U), and there the charge −2 lies 0.22 eV higher.", "At a charge of 0, with three unpaired electrons and 87% of the atoms' spin on one Co, it has 6 Te at 2.67 to 3.27 Å, where Ge had 6 Te at 2.81 to 3.23 Å. At a charge of −1, with two unpaired electrons and 95% of the atoms' spin on one Co, it has 6 Te at 2.64 to 3.15 Å, where Ge had 6 Te at 2.81 to 3.23 Å. At a charge of −3, it has 3 Ge at 2.25 to 2.44 Å and 3 Te at 2.45 to 2.60 Å, where Ge had 6 Te at 2.81 to 3.23 Å (of which 4 Te are now 3.76 to 5.71 Å away), and lies 3.1 Å off the site.", "At a charge of −3 the defect can capture a hole from the valence-band top, which frees 0.42 eV. The atoms then rearrange, by 24.5 amu^½ Å in mass-weighted distance, and give 0.16 eV to phonons. An atom moves by 1.5 Å or more, even to the nearest copy of the final structure. Any error in HSE06's gap passes into these energies. This capture is at the level (−2/−3), 0.42 eV above the valence-band top and 0.30 eV below the conduction-band bottom. That isn't among the levels above, since the state at a charge of −2 misses being stable by 0.22 eV where it comes nearest. In that state, with one unpaired electron and 79% of the atoms' spin on one Co, it has 3 Ge at 2.49 to 2.54 Å and 4 Te at 2.55 to 2.81 Å, where Ge had 6 Te at 2.81 to 3.23 Å (of which 3 Te are now 5.35 to 5.45 Å away), and lies 2.8 Å off the site. One pair of parabolas doesn't describe so long a move, so the phonons' energy, the Huang–Rhys factor and the barrier can't be trusted. This isn't the light of a transition within Co's own d or f shells, which wasn't calculated. In our tests of an earlier version of this method in GaN, emission peaks were 0.15 to 0.9 eV too low, or 4 to 26% of its gap. In r²SCAN+rVV10 a larger supercell with four k-points makes the relaxation energy 38% lower. If the defect's level is nearly degenerate, those four can hide a real Jahn–Teller distortion, and that cell's value may itself be too low. Neither cell's value is known to be right. This capture's own is the first cell's, so it and the distance, Huang–Rhys factor, barrier and emission that go with it can't be trusted. The zero-phonon line doesn't depend on it.", "Where Co has a partly filled d or f shell, its levels are less sure, since r²SCAN misplaces such a shell. That near the conduction-band bottom, and at so high a charge, (−1/−3) may not lie in the gap at all, given the error of the correction for the cell's size.", "The level (−1/−3) lies inside r²SCAN's own conduction band, and would leave the gap if it moved with that edge to HSE06's.", "The chemical potentials rest on energies at 0 K in r²SCAN+rVV10, by our DFT code, of the elements, the host and any competing phases, each relaxed within its symmetry and searched for lower magnetic states in small cells. Those phases were picked from lists of known and predicted crystals by earlier calculations and learned potentials' estimates, so one may have been missed. Unmeasured cells that seem to be only the host with a little of the guest weren't counted.", "At a charge of −3 it has moved so far that it is really an interstitial beside a vacancy."], "on HSE06": ["Our DFT code then relaxed the perfect cell and seven of the defect's structures in HSE06, on the same lattice but without dispersion forces. The perfect cell's atoms moved by up to 0.01 Å, which gained 0.01 eV, and the defect's structures were given the same moves beforehand. The valence-band top and the gap of 0.72 eV are HSE06's by our DFT code for the crystal's own cell, whose atoms were relaxed likewise, but on a k-mesh and with its symmetry kept. That hardly changed the gap.", "At each structure's end our DFT code searched for a lower electronic state, with the net spin free. The atoms were held in that search, so it can miss a state that is lower only once they have moved. At a charge of +1 it found a state 0.65 eV lower, with a net moment of 2.0 μB, which isn't counted, since a carrier is in a band or a wide orbital there, which gains too much by exchange with itself in so small a cell.", "With r²SCAN+rVV10, VASP also relaxed the states that are stable or nearly so in a larger supercell, of 100 atoms whose images lie 14.0 Å apart, and corrected them likewise. That changed their energies by −0.14 eV at 0, −0.11 eV at −1, −0.03 eV at −2 and −0.01 eV at −3. In that cell they and the perfect crystal were last relaxed with four k-points in place of one, which by itself changed their energies by up to 0.15 eV. One k-point had distorted the perfect crystal there, by 0.06 Å (root mean square), which the four undid. The first supercell keeps such a distortion, of 0.04 Å in r²SCAN+rVV10, so its structures are less sure. HSE06 wasn't run in that cell, and its energies at those charges are given the same changes. Any other charge takes the change of the nearest one that was repeated.", "As the Fermi level rises through the gap, the defect's charge goes from 0 to −1. (0/−1) lies 0.21 eV above the valence-band top and 0.51 eV below the conduction-band bottom. No positive state was found to be stable in the gap.", "Counting from the valence-band top, the study from r²SCAN+rVV10's energies, in the same gap, has (0/−1) at 0.08 eV; (−1/−3) at 0.63 eV.", "At a charge of 0, with three unpaired electrons and 86% of the atoms' spin on one Co, it has 6 Te at 2.69 to 3.25 Å, where Ge had 6 Te at 2.81 to 3.24 Å. At a charge of −1, with two unpaired electrons and 94% of the atoms' spin on one Co, it has 6 Te at 2.67 to 3.20 Å, where Ge had 6 Te at 2.81 to 3.24 Å.", "The defect's own relaxation in HSE06 gained 0.02 eV at +1, 0.03 eV at 0, 0.04 eV at −1, 0.25 eV at −2 and 0.17 eV at −3.", "At a charge of 0 the defect can capture an electron from the conduction-band bottom, which frees 0.51 eV. The atoms then move, by 2.2 amu^½ Å in mass-weighted distance, and give 0.10 eV to phonons, so the emission peaks at 0.40 eV. Of that relaxation, 0.03 eV is the correction for the cell's size, mostly for the ions' polarisation beyond it. The motion and its forces are only those within the cell. They relax too little within the cell for the phonons' energy to be told from noise, but by a classical estimate the band is 0.17 eV wide at half its height at 300 K. As it came, that energy is 13 meV, for a Huang–Rhys factor of 7.7, which is only for information. The two states' parabolas cross 0.39 eV up, which is the classical barrier to capture without light. Any error in HSE06's gap passes into these energies. This isn't the light of a transition within Co's own d or f shells, which wasn't calculated. With so little relaxation the barrier can't be told from noise either. This hybrid's light, as it's calculated here, wasn't checked against measurement.", "Where Co has a partly filled d or f shell, its levels are less sure, since its starting structures and spins come from semilocal functionals, and a hybrid too can misplace such a shell."], "on DD-RSH-CAM": ["Our DFT code then relaxed the perfect cell and eight of the defect's structures in DD-RSH-CAM, on the same lattice but without dispersion forces. The perfect cell's atoms moved by up to 0.01 Å, which gained 0.01 eV, and the defect's structures were given the same moves beforehand. The valence-band top and the gap of 0.54 eV are DD-RSH-CAM's by our DFT code for the crystal's own cell, whose atoms were relaxed likewise, but on a k-mesh and with its symmetry kept. That narrowed the gap by 0.01 eV. DD-RSH-CAM's share of exact exchange falls from 100% at short range to 3% at long range, which is the inverse of the crystal's electronic permittivity, and is half way between at 0.4 Å.", "At each structure's end our DFT code searched for a lower electronic state, with the net spin free. The atoms were held in that search, so it can miss a state that is lower only once they have moved. At a charge of +1 it found a state 2.78 eV lower, with a net moment of 2.0 μB, which isn't counted, since a carrier is in a band or a wide orbital there, which gains too much by exchange with itself in so small a cell. At a charge of −1 the state that counts is that search's, with four unpaired electrons, and lies 0.38 eV below the state with two unpaired electrons from which the search began, which is part of its gain on relaxing. At a charge of −3 the state that counts is that search's, with two unpaired electrons, and lies 2.53 eV below the state with no net spin from which the search began, which is part of its gain on relaxing.", "At a charge of −1 the defect was also relaxed from the structure and spin that it has in HSE06, which gave no clearly lower state that it holds tightly.", "With r²SCAN+rVV10, VASP also relaxed the states that are stable or nearly so in a larger supercell, of 100 atoms whose images lie 14.0 Å apart, and corrected them likewise. That changed their energies by −0.14 eV at 0, −0.11 eV at −1, −0.03 eV at −2 and −0.01 eV at −3. In that cell they and the perfect crystal were last relaxed with four k-points in place of one, which by itself changed their energies by up to 0.15 eV. One k-point had distorted the perfect crystal there, by 0.06 Å (root mean square), which the four undid. The first supercell keeps such a distortion, of 0.04 Å in r²SCAN+rVV10, so its structures are less sure. DD-RSH-CAM wasn't run in that cell, and its energies at those charges are given the same changes. Any other charge takes the change of the nearest one that was repeated.", "The defect is neutral at every Fermi level, with no level found in the gap. No positive state was found to be stable in the gap. No negative state was found to be stable in the gap (though the crossing (0/−1) lies only 0.10 eV inside the conduction band).", "Counting from the valence-band top, the study from r²SCAN+rVV10's energies, in HSE06's gap of 0.7 eV, has (0/−1) at 0.08 eV; (−1/−3) at 0.63 eV. That puts (0/−1) 0.64 eV and (−1/−3) 0.09 eV below HSE06's conduction-band bottom.", "At a charge of 0, with three unpaired electrons and 94% of the atoms' spin on one Co, it has 6 Te at 2.77 to 3.18 Å, where Ge had 6 Te at 2.82 to 3.22 Å.", "The defect's own relaxation in DD-RSH-CAM gained 0.05 eV at +1, 0.09 eV at 0, 0.45 eV at −1, 0.84 eV at −2 and 2.80 eV at −3.", "Where Co has a partly filled d or f shell, its levels are less sure, since its starting structures and spins come from semilocal functionals, and a hybrid too can misplace such a shell."]}, "run_times": ["HSE06 single point, with a search for lower states, in our DFT code, 2 runs (50 atoms): 493 to 549 s each on 8 vCPUs (AMD EPYC, Intel Xeon).", "HSE06 relaxation, with a search for lower states, in our DFT code, 9 runs (50 atoms): 325 to 3,952 s each on 8 vCPUs (AMD EPYC, Intel Xeon).", "HSE06 band edges of the host in our DFT code, 2 runs (2 atoms): 11 s each on 16 vCPUs (AMD EPYC).", "HSE06 relaxation of the host's own cell in our DFT code (2 atoms): 12 s on 8 vCPUs (AMD EPYC).", "DD-RSH-CAM single point, with a search for lower states, in our DFT code (50 atoms): 511 s on 8 vCPUs (Intel Xeon).", "DD-RSH-CAM relaxation, with a search for lower states, in our DFT code, 10 runs (50 atoms): 347 to 18,278 s each on 8 vCPUs (AMD EPYC, Intel Xeon).", "DD-RSH-CAM band edges of the host in our DFT code, 2 runs (2 atoms): 9 to 13 s each on 16 vCPUs (AMD EPYC).", "DD-RSH-CAM relaxation of the host's own cell in our DFT code (2 atoms): 9 s on 8 vCPUs (AMD EPYC).", "HSE06 single point of a reference in our DFT code, 2 runs (2 atoms): 22 to 239 s each on 8 vCPUs (AMD EPYC).", "r²SCAN+rVV10 single point, with a search for lower states, in our DFT code, 4 runs (50 atoms): 53 to 215 s each on 8 vCPUs (AMD EPYC).", "r²SCAN+rVV10 single point of a reference in our DFT code, 2 runs (2 atoms): 6 to 22 s each on 8 vCPUs (AMD EPYC, Intel Xeon)."]}